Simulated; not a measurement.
{"formula": "Sr2F5", "space_group": "Ibam", "property": "plasma frequency and Fermi velocity", "method": {"name": "r²SCAN", "program": "The DFT code and BoltzTraP2 26.3.1", "known_error": "In our tests on 28 metals, its plasma frequencies missed the measured ones by 13% in the median and were mostly too high, most of all in the magnets Fe and FeSn, at 1.7 and 2.6 times the measured."}, "notes": ["BoltzTraP2 interpolated the bands from 438 irreducible k-points. The sums over the Fermi surface are at 300 K, without spin–orbit coupling. The plasma frequency is Drude's, unscreened. All electrons are taken to have one mean free path λ, which isn't calculated. Correlations that make electrons heavier are left out.", "These are the figures of the magnetic order that is given, and can change much with that order.", "The remaining notes are on the crystal's structure and ground state.", "Without a U, r²SCAN can turn an insulating oxide or halide with moments into a metal.", "r²SCAN can give a metal moments that are too large, or that the real one lacks, and can choose the wrong order."], "caution": "Some of these results are doubtful; see the notes after them.", "values": {"plasma_frequency_eV": 2.18, "rms_fermi_velocity_1e5_m_per_s": 5.19, "resistivity_times_mean_free_path_1e-16_ohm_m2": 53.9, "lowest_plasma_frequency_eV": 0.09, "highest_plasma_frequency_eV": 3.76, "resistivity_times_mean_free_path_along_best_axis_1e-16_ohm_m2": 18.0, "resistivity_times_mean_free_path_along_worst_axis_1e-16_ohm_m2": null, "spin_polarisation_of_current_percent": -100}, "structure": {"cell": {"a": 6.52, "b": 12.836, "c": 4.68}, "sites": [["Sr", "8j", 0.2294, 0.3831, 0], ["F", "4a", 0, 0, 0.25], ["F", "8g", 0, 0.2337, 0.25], ["F", "8j", 0.1442, 0.5771, 0]], "relaxed_in": "r²SCAN", "starting_structure": "a calculated one from the Alexandria database"}, "ground_state": {"method": "r²SCAN", "program": "dft", "energy_above_hull_meV_per_atom": 32, "magnetic_order": "ferromagnetic", "kind_of_order_is_decided_in_this_method": false}, "notes_on_the_results": {"notes": ["The plasma frequency is 3.76 eV along c, 0.17 along a and 0.09 along b, with a root mean square of 2.18.", "The resistivity times λ is 18.0 × 10⁻¹⁶ Ω m² along c, 8600 along a and 32000 along b, with a harmonic mean of 53.9. A product of over 999 isn't given as a value, since it is only rough, and the k-mesh's noise can make it far too low.", "The mean plasma frequency is 0.00 eV for the majority spin and 2.18 eV for the minority spin, which add in squares. In these sums the two spins have 0.00 and 0.09 states per eV and atom. With one relaxation time, the current's spin polarisation is 100%, in favour of the minority spin.", "A plasma frequency under 0.2 eV may be mostly the k-mesh's noise.", "Its free electrons move almost only along one direction. Such a metal often opens a gap by a Peierls distortion, which needs a larger cell or less symmetry than the relaxation allows.", "The remaining notes are on the crystal's structure and ground state.", "The magnetic order is undecided, since the lowest states are too close to rank with confidence."]}, "run_times": {"this_property": ["r²SCAN single point with band energies, 5 runs (14 atoms, 480 k-points, spin-polarised): from 17 s (bands at 66 k-points) to 37 s (bands at 438 k-points) on 16 vCPUs (AMD EPYC), summing to 2.3 min.", "BoltzTraP2, band interpolation and Boltzmann transport, 3 runs (14 atoms, 8 bands): from 5 s (66 irreducible k-points) to 6 s (438 irreducible k-points) on 4 vCPUs (AMD EPYC), summing to 16 s.", "Together these used 37 vCPU-minutes."]}}